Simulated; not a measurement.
{"formula": "OsS2", "space_group": "Pa-3", "property": "relaxed structure and ground state", "method": {"name": "rev-vdW-DF2", "program": "VASP 6.6.1", "in_general": "The crystal is relaxed with density functional theory in VASP, a plane-wave PAW code, using rev-vdW-DF2, a nonlocal van der Waals functional, with spin. DFT starts from a learned potential's guess (PET-MAD or PET-OMat) where that lies near the starting structure, and from the starting structure too where the guess goes far. A few collinear magnetic orders are tried wherever a moment survives, and the relaxation keeps the starting symmetry unless such an order lowers it. All this is at 0 K, for perfectly ordered crystals, without zero-point energy, spin–orbit coupling or a Hubbard U. VASP gives the energies, forces and stresses, and our own optimiser moves the atoms and the cell, with the stress corrected for the finite cutoff."}, "values": {"volume_Å3_per_atom": 15.05, "density_g_per_cm3": 9.36, "formation_energy_eV_per_atom": -0.465, "band_gap_eV": 0.0, "magnetic_order": "none"}, "structure": {"cell": {"a": 5.652}, "sites": [["Os", "4a", 0, 0, 0], ["S", "8c", 0.3831, 0.3831, 0.3831]], "relaxed_in": "rev-vdW-DF2", "starting_structure": "a measured one from the Crystallography Open Database", "before_relaxation": {"space_group": "Pa-3", "cell": {"a": 5.619}, "sites": [["Os", "4a", 0, 0, 0], ["S", "8c", 0.3862, 0.3862, 0.3862]]}}, "measured": ["Measured at an unlisted temperature: a = 5.619 Å (Stingl et al., Zeitschrift für Kristallographie, 1992; COD 9008419). The relaxed volume is 1.8% larger. In the measured cell, the relaxed fractional coordinates put every atom within 0.03 Å of its measured place."], "notes_on_the_results": {"notes": ["Relaxed OsS₂: space group Pa-3, 12 atoms in the primitive cell, 15.05 Å³ per atom, 9.36 g/cm³", "Neighbours: Os has 6 S at 2.36 Å [OsS₆ octahedron, angles 85 to 95°]. S has 1 S at 2.29 Å and 3 Os at 2.36 Å. The shortest Os–Os distance is 4.00 Å.", "Formation energy: −0.465 eV per atom, from hcp Os (space group P6_3/mmc) and orthorhombic S₈ (space group Fddd).", "Magnetism: no moments. No lower state came from starting with parallel spins.", "Band gap (rev-vdW-DF2): none, as the valence and conduction bands overlap, by at least 0.18 eV. The density of states at the Fermi level, averaged over about 0.1 eV, is 0.04 per eV per atom."]}, "run_times": {"this_calculation": ["VASP, rev-vdW-DF2 single point, 4 runs (12 atoms): from 28 s (128 k-points, light settings) to 60 s (128 k-points, spin-polarised, light settings) on 16 vCPUs, summing to 2.8 min.", "The learned potential PET-OMat, finite-difference Hessian to precondition DFT's relaxation (12 atoms): 11 s on 4 vCPUs (Intel Xeon).", "VASP, rev-vdW-DF2 relaxation (12 atoms, 108 k-points, 4 steps): 1.8 min on 16 vCPUs (AMD EPYC).", "VASP, rev-vdW-DF2 single point with band energies (12 atoms, 250 k-points, bands at 226 k-points): 4.1 min on 16 vCPUs (Intel Xeon).", "Together these used 2.3 vCPU-hours."]}}